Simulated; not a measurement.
{"formula": "Ti2Ru3Ga", "space_group": "P4/mmm", "property": "Mössbauer parameters", "of": {"nucleus": "99Ru"}, "method": {"name": "r²SCAN", "program": "dft", "known_error": "In our tests its isomer shifts missed 11 measured ones by 0.06 mm/s on average, of a range of 1.9."}, "notes": ["The parameters are for atoms at rest. Velocities are for the γ ray of 89.4 keV. The coupling is eQVzz, for the excited level's tabulated quadrupole moment Q of +231 mb (Stone, IAEA, INDC(NDS)-0833, 2021). A site's number counts its element's sites in the structure's order.", "The isomer shift is against Ru metal, from the density at the nucleus by a straight line that is fitted to the measured shifts of 11 sites. Four of those are complex ions, which we calculated in salts of our own choice. We haven't compared this nucleus's calculated couplings with measured ones."], "structure": {"cell": {"a": 3.06, "c": 9.027}, "sites": [["Ti", "2g", 0, 0, 0.1721], ["Ru", "1c", 0.5, 0.5, 0], ["Ru", "2h", 0.5, 0.5, 0.3353], ["Ga", "1b", 0, 0, 0.5]], "relaxed_in": "r²SCAN", "starting_structure": "a calculated one from the Alexandria database"}, "values": {"sites": {"Ru1": {"isomer_shift_mm_per_s": 0.03, "quadrupole_coupling_mm_per_s": 0.04, "Vzz_1e21_V_per_m2": 0.5, "asymmetry": 0, "Vzz_axis": "along c"}, "Ru2": {"isomer_shift_mm_per_s": -0.3, "quadrupole_coupling_mm_per_s": -0.39, "Vzz_1e21_V_per_m2": -5.1, "asymmetry": 0, "Vzz_axis": "along c"}}, "mean_isomer_shift_mm_per_s": -0.19}, "ground_state": {"method": "r²SCAN", "program": "dft", "energy_above_hull_meV_per_atom": 22, "magnetic_order": "none"}, "notes_on_the_results": {"notes": ["At Ru1, a coarser mesh of k-points changes the quadrupole coupling by 0.01 mm/s.", "By Löwdin's projections, Ru1's d orbitals hold 7.42 electrons, and dxy + dx²−y² − (dxz + dyz)/2 − dz² is +0.02, with z along the axis of Vzz; Ru2's d orbitals hold 7.49 electrons, and dxy + dx²−y² − (dxz + dyz)/2 − dz² is −0.08, with z along the axis of Vzz. These counts move charge from anions to cations, so they compare only between sites with like neighbours, and to about 0.03 electron. A positive imbalance makes Vzz more positive, but uneven p orbitals, which aren't counted, often outweigh it.", "The remaining notes are on the crystal's structure and ground state.", "The crystal lies 22 meV per atom above another structure of this formula, one built by analogy with a form of Ti₂Co₃Ga, in space group P-3m1."]}, "run_times": {"this_property": ["r²SCAN single point with electric field gradients (6 atoms, 4,704 k-points): 10 s on 16 vCPUs (AMD EPYC).", "r²SCAN single point with electric field gradients (6 atoms, 2,250 k-points): 20 s on 4 vCPUs (Intel Xeon).", "r²SCAN single point (6 atoms, 1,014 k-points): 29 s on 4 vCPUs (Intel Xeon).", "Together these used 5.9 vCPU-minutes."]}}